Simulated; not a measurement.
{"formula": "C14H10CoN8O2", "space_group": "C2/m", "property": "Bader charges", "method": {"name": "r²SCAN+rVV10, with Bader's analysis of the density", "program": "our DFT code", "known_error": "In our tests on over 100 crystals, our DFT code's and VASP's mean charges of an element differed by 0.01 e in the median, and by about 0.3 e at most, in perchlorates, where our DFT code's match a calculation with all the electrons."}, "notes": ["Sites are numbered by element in the order of the structure's list, and are given only where an element's atoms differ by 0.05 e or more.", "A Bader charge is not an oxidation state: in a salt it's usually smaller, and in an alloy it also counts how the atoms share the space.", "Our own script averages the atoms' charges, and gives any maximum of the density on a bond between two like atoms of a non-metal or metalloid to those atoms.", "The remaining notes are on the crystal's structure and ground state.", "Without a U, the gap in r²SCAN+rVV10 of a compound with moments on an open d shell can be several times too narrow.", "r²SCAN+rVV10 can choose the wrong magnetic order, or give one to a crystal that really has none."], "structure": {"cell": {"a": 17.162, "b": 7.239, "c": 6.576, "beta": 108.84}, "sites": [["Co", "2a", 0, 0, 0], ["C", "4i", 0.1392, 0, 0.5126], ["C", "4i", 0.1899, 0, 0.7241], ["C", "4i", 0.2552, 0, 0.3954], ["C", "4i", 0.2749, 0, 0.7725], ["C", "4i", 0.3073, 0, 0.6041], ["C", "8j", 0.0428, 0.3457, 0.7637], ["O", "4i", 0.1266, 0, 0.1482], ["N", "4i", 0.1722, 0, 0.3513], ["N", "4i", 0.4274, 0, 0.2792], ["N", "8j", 0.0195, 0.2012, 0.7977], ["H", "4i", 0.0729, 0, 0.4629], ["H", "4i", 0.1615, 0, 0.8494], ["H", "4i", 0.2755, 0, 0.2563], ["H", "4i", 0.3152, 0, 0.9375], ["H", "4i", 0.373, 0, 0.631]], "relaxed_in": "r²SCAN+rVV10", "starting_structure": "a measured one from the Crystallography Open Database"}, "values": {"mean_charges_e": {"Co": 1.47, "C": 0.62, "O": -0.66, "N": -1.26, "H": 0.13}, "charges_of_unlike_sites_e": {"C1": 0.41, "C2": 0.0, "C3": 0.42, "C4": -0.02, "C5": 0.01, "C6": 1.75, "N1": -0.72, "N2": -1.49, "N3": -1.4, "H1": 0.17, "H2": 0.15, "H3": 0.13, "H4": 0.08, "H5": 0.1}, "mean_basin_volumes_Å3": {"Co": 8.8, "C": 10.6, "O": 15.3, "N": 16.2, "H": 5.9}}, "ground_state": {"method": "r²SCAN+rVV10", "program": "our DFT code", "energy_above_hull_meV_per_atom": 367, "magnetic_order": "antiferromagnetic"}, "notes_on_the_results": {"notes": ["The basins leave out 3% of the cell, where the density is under 0.001 electrons per bohr³."]}, "run_times": {"this_property": ["Our DFT code, r²SCAN+rVV10 single point with Bader charges (70 atoms, 64 k-points, spin-polarised): 2.3 min on 16 vCPUs (AMD EPYC)."]}}